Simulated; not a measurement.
{"formula": "Li2ZrF6", "space_group": "P2_1/c", "property": "Bader charges", "method": {"name": "r²SCAN, with Bader's analysis of the density", "program": "our DFT code", "known_error": "In our tests on over 100 crystals, our DFT code's and VASP's mean charges of an element differed by 0.01 e in the median, and by about 0.3 e at most, in perchlorates, where our DFT code's match a calculation with all the electrons."}, "notes": ["A Bader charge is not an oxidation state: in a salt it's usually smaller, and in an alloy it also counts how the atoms share the space.", "Our own script averages the atoms' charges, and gives any maximum of the density on a bond between two like atoms of a non-metal or metalloid to those atoms.", "The remaining notes are on the crystal's structure and ground state.", "The measured crystal that matches it was made under high pressure, and may be only metastable at normal pressure.", "The gap of a halide in r²SCAN is typically 25 to 35% too narrow, by our tests."], "values": {"mean_charges_e": {"Li": 0.92, "Zr": 2.89, "F": -0.79}, "mean_basin_volumes_Å3": {"Li": 3.0, "Zr": 9.3, "F": 13.3}}, "structure": {"cell": {"a": 7.444, "b": 4.904, "c": 10.898, "beta": 107.04}, "sites": [["Li", "4e", 0.0369, 0.0339, 0.1601], ["Li", "4e", 0.4078, 0.0021, 0.8057], ["Zr", "4e", 0.2547, 0.0115, 0.5015], ["F", "4e", 0.0454, 0.7292, 0.0428], ["F", "4e", 0.1024, 0.6343, 0.8237], ["F", "4e", 0.2472, 0.1388, 0.902], ["F", "4e", 0.249, 0.2582, 0.1546], ["F", "4e", 0.3993, 0.7296, 0.1541], ["F", "4e", 0.4549, 0.686, 0.9259]], "relaxed_in": "r²SCAN", "starting_structure": "a measured one from the Crystallography Open Database"}, "ground_state": {"method": "r²SCAN", "program": "our DFT code", "energy_above_hull_meV_per_atom": 0, "magnetic_order": "none"}, "run_times": {"this_property": ["Our DFT code, r²SCAN single point with Bader charges (36 atoms, 120 k-points): 18 s on 16 vCPUs (AMD EPYC)."]}}